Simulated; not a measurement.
{"formula": "AgInTe2", "space_group": "I-42d", "property": "surface energy and band edges", "of": {"face": "(0 0 1)", "termination": "half a plane of Te, with AgIn at 1.59 Å beneath it as cut"}, "method": {"name": "r²SCAN+rVV10 on a slab, with HSE06 for the band edges that are marked so", "program": "dft", "known_error": "In our tests on ten faces, ionisation energies were on average 0.4 eV off in HSE06 and 0.8 in r²SCAN, and up to 1.1 and 1.7 too low (MgO), and seven faces' affinities 0.3 and 0.4 eV off on average, and up to 0.9 and 1.2; the surface energy is untested."}, "notes": ["The cut leaves half of one plane on each side, and a face that ends in a whole plane can have very different values.", "The cut breaks 4.8 Ag–Te (2.78 Å) and 4.8 In–Te (2.81 Å) bonds per nm², for the two new faces together.", "The slab is bare and stoichiometric. A learned potential (PET-OMat) chose its cut and starting positions, from which r²SCAN+rVV10 relaxed it, with its middle held. A reconstruction may have been missed.", "The remaining notes are on the crystal's structure and ground state.", "r²SCAN+rVV10 puts Cu's and Ag's filled d levels too high, so such a compound's gap is typically 0.6 to 1.1 eV too narrow, and can close.", "With spin–orbit coupling a gap in r²SCAN+rVV10 is usually too narrow, so it needn't be nearer the real one than the gap without."], "caution": "Some of these results are doubtful; see the notes after them.", "values": {"surface_energy_J_per_m2": 0.6, "ionisation_energy_eV": 4.65, "electron_affinity_eV": 4.09, "ionisation_energy_hse06_eV": 4.85, "electron_affinity_hse06_eV": 3.85, "gap_at_face_eV": 0.56, "tensile_surface_stress_averaged_over_directions_N_per_m": 0.5, "outer_atoms_move_out_from_slab_middle_A": {"Te": 0.01}}, "structure": {"cell": {"a": 6.481, "c": 12.74}, "sites": [["Ag", "4a", 0, 0, 0], ["In", "4b", 0, 0, 0.5], ["Te", "8d", 0.2459, 0.25, 0.125]], "relaxed_in": "r²SCAN+rVV10", "starting_structure": "a measured one from the Crystallography Open Database", "slab": {"atoms": 48, "thickness_A": 19.1, "surface_cell": {"a": 6.48, "b": 12.96, "gamma": 90.0}}}, "ground_state": {"method": "r²SCAN+rVV10", "program": "dft", "energy_above_hull_meV_per_atom": 0, "magnetic_order": "none"}, "notes_on_the_results": {"notes": ["Relaxing forms new Te–Te bonds of 2.82 Å.", "The values leave out spin–orbit coupling, which takes the crystal's gap from 0.56 to 0.37 eV, and can move both band edges.", "Another cut of this face, which the learned potential puts about as low or lower, wasn't calculated to the end or failed a check."]}, "run_times": {"this_property": ["The learned potential PET-OMat, first guess at the structure, which DFT may not use (8 atoms): 10 s on 4 vCPUs (AMD EPYC).", "The learned potential PET-OMat, screening and relaxations of candidate slabs, 3 runs (at most 128 atoms): from 48 s (1 face) to 4.6 min (13 faces) on 16 vCPUs, summing to 6.3 min.", "r²SCAN+rVV10 relaxation in a fixed cell, 6 runs (cell with vacuum): from 4.1 min (24 atoms, 12 k-points, 4 steps) to 19 min (48 atoms, 8 k-points, 6 steps) on 16 vCPUs, summing to 54 min.", "r²SCAN+rVV10 single point, 14 runs: from 30 s (24 atoms, 16 k-points, cell with vacuum) to 4.0 min (40 atoms, 16 k-points, cell with vacuum) on 16 vCPUs, summing to 22 min.", "r²SCAN+rVV10 single point, 3 runs (8 atoms): from 19 s (128 k-points) to 36 s (120 k-points) on 4 vCPUs (AMD EPYC), summing to 86 s.", "r²SCAN+rVV10 single point with band energies, 3 runs (cell with vacuum): from 4.0 min (40 atoms, 16 k-points, bands at 20 k-points) to 16 min (48 atoms, 15 k-points, bands at 14 k-points) on 16 vCPUs, summing to 26 min.", "r²SCAN+rVV10 single point with band energies (8 atoms, 75 k-points, bands at 1 k-point): 19 s on 4 vCPUs (AMD EPYC).", "HSE06 single point, 5 runs: from 58 s (8 atoms, 75 k-points) to 21 min (24 atoms, 9 k-points, cell with vacuum) on 16 vCPUs, summing to 56 min.", "Together these used 44 vCPU-hours.", "These runs were for 4 cuts of its faces together."]}}